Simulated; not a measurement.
{"formula": "Fr2PtPo2", "space_group": "Immm", "property": "spin–orbit splittings at the band edges", "method": {"name": "r²SCAN with spin–orbit coupling", "program": "dft", "known_error": "In our tests on 11 semiconductors with no atom heavier than tellurium, r²SCAN's split-off energies were typically 5% under the measured ones (in Carrier and Wei, arXiv:cond-mat/0403409), while its gaps are usually too narrow, and its spin splittings have had only one test against measurement (Sakano et al., arXiv:1205.3005)."}, "notes": ["The bands, and so the gap, were made self-consistent with spin–orbit coupling, with no atom moved.", "The crystal has an inversion, which with time reversal keeps every level twofold, so no band's spins are split.", "Coordinates of k are in the reciprocal axes of the conventional cell.", "The remaining notes are on the crystal's structure and ground state.", "Nearly all the compounds of Fr and Po from which the hull is built are copies of like elements' compounds, so a missing competing phase is likelier than usual.", "Without spin–orbit coupling, the gap in r²SCAN+rVV10 of a compound of Pb, Bi or Po can be far wider than the real one, as it is in PbTe and Bi₂Te₃.", "With spin–orbit coupling a gap in r²SCAN+rVV10 is usually too narrow, so it needn't be nearer the real one than the gap without."], "caution": "Some of these results are doubtful; see the notes after them.", "values": {"r²SCAN_gap_without_the_coupling_eV": 0.76, "r²SCAN_gap_with_the_coupling_eV": 0.5, "valence_top_at": "near k = (0, 0, 0.04)", "conduction_bottom_at": "near k = (0.27, 0.49, 0)", "valence_spin_splitting_meV": 0, "valence_spin_splitting_coefficient_α_eV_Å": 0, "conduction_spin_splitting_meV": 0, "conduction_spin_splitting_coefficient_α_eV_Å": 0}, "structure": {"cell": {"a": 4.145, "b": 8.559, "c": 11.65}, "sites": [["Fr", "4i", 0, 0, 0.2956], ["Pt", "2b", 0, 0.5, 0.5], ["Po", "4g", 0, 0.2109, 0]], "relaxed_in": "r²SCAN+rVV10", "starting_structure": "a guess, made by putting other elements into another crystal's structure, with its cell estimated from like compounds, by learned potentials and a fit to DFT's volumes"}, "ground_state": {"method": "r²SCAN+rVV10", "program": "dft", "energy_above_hull_meV_per_atom": 0, "magnetic_order": "none"}, "notes_on_the_results": {"notes": ["In so narrow a gap the coupling may have inverted the bands, which this calculation doesn't check.", "Without the coupling, neither edge is a threefold level that lies clear of the other bands, so no split-off energy is given."]}, "run_times": {"this_property": ["r²SCAN single point, 2 runs (5 atoms): 12 s (48 k-points) and 40 s (288 k-points) on 4 vCPUs (Intel Xeon).", "r²SCAN single point with band energies, 3 runs (5 atoms, 135 k-points): from 27 s (bands at 25 k-points) to 46 s (bands at 115 k-points) on 4 vCPUs (Intel Xeon), summing to 1.7 min.", "r²SCAN+SOC single point with band energies (5 atoms, 80 k-points, with a search for the band edges over many further k-points): 2.5 min on 16 vCPUs (Intel Xeon).", "Together these used 50 vCPU-minutes."]}}